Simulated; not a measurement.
{"formula": "BiAlTeO6", "space_group": "P-31c", "property": "band gap under pressure", "method": {"name": "r²SCAN, from cells of slightly less and more volume with the shape and atoms relaxed, at 0 K", "program": "dft", "known_error": "In our tests of r²SCAN on nine mostly stiff crystals without moments, the gap's dE/d ln V was on average 1.0 eV from the measured one and its dE/dP 7 meV per GPa, though a soft crystal's error per GPa can be many times that."}, "notes": ["The slopes leave out spin–orbit coupling, which can change them.", "The remaining notes are on the crystal's structure and ground state.", "With spin–orbit coupling a gap in r²SCAN is usually too narrow, so it needn't be nearer the real one than the gap without."], "caution": "Some of these results are doubtful; see the notes after them.", "structure": {"cell": {"a": 5.078, "c": 10.037}, "sites": [["Bi", "2b", 0, 0, 0], ["Al", "2c", "1/3", "2/3", 0.25], ["Te", "2d", "2/3", "1/3", 0.25], ["O", "12i", 0.0024, 0.3749, 0.1447]], "relaxed_in": "r²SCAN", "starting_structure": "a calculated one from the Alexandria database"}, "values": {"gap_slope_with_pressure_meV_per_GPa": 5.2, "gap_slope_with_log_volume_eV": -0.79, "least_direct_gap_slope_with_log_volume_eV": -0.82, "hydrostatic_bulk_modulus_GPa": 152}, "ground_state": {"method": "r²SCAN", "program": "dft", "energy_above_hull_meV_per_atom": 0, "band_gap_eV": 3.0, "band_gap_with_spin_orbit_eV": 2.58, "magnetic_order": "none"}, "notes_on_the_results": {"notes": ["With 2% less and more volume (steps of 0.02 in ln V), and the shape and atoms relaxed, the pressure changes by +3.16 and −2.90 GPa, which is a bulk modulus of 152 GPa. Each 1% of volume changes a by 0.24% and c by 0.52%.", "The r²SCAN gap changes by +13 meV when squeezed and by −19 meV when stretched, so dE/d ln V is −0.79 eV and dE/dP is 5.2 meV per GPa.", "The least direct gap changes by +14 meV when squeezed and by −19 meV when stretched, so its dE/d ln V is −0.82 eV and its dE/dP is 5.4 meV per GPa.", "A slope of under 1 eV in the volume is within the method's error, so even its sign is unsure.", "The remaining notes are on the crystal's structure and ground state.", "Without spin–orbit coupling, a wide gap in r²SCAN of an oxide of Bi is typically within about 10% of the measured edge of absorption."]}, "run_times": {"this_property": ["r²SCAN relaxation in a fixed cell, 5 runs (18 atoms, 256 k-points): from 8 s (1 step) to 14 s (4 steps) on 16 vCPUs (AMD EPYC), summing to 56 s.", "r²SCAN single point with band energies, 3 runs (18 atoms, 48 k-points, bands at 30 k-points): 12 to 14 s each on 4 vCPUs (AMD EPYC), summing to 39 s.", "Together these used 18 vCPU-minutes."]}}